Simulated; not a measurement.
{"formula": "Mg2Rh", "space_group": "I4/mmm", "property": "surface energy and work function", "of": {"face": "(0 0 1)", "termination": "Mg, with Rh at 1.43 Å beneath it as cut"}, "method": {"name": "r²SCAN on a slab", "program": "dft", "known_error": "In our r²SCAN tests, work functions were 0.2 eV too low on average and up to 0.7 (37 faces of 16 crystals), and five elements' mean surface energies within 21% of measurement; compounds' are untested."}, "notes": ["The surface stress is rough: in our test on one face of a metal, it went from 0.8 to 1.9 N/m with the mesh and the thickness.", "The cut breaks 39.5 Mg–Mg (3.10 Å) bonds per nm², for the two new faces together.", "The slab is bare and stoichiometric. A learned potential (PET-OMat) chose its cut and starting positions, from which r²SCAN relaxed it. A reconstruction may have been missed, and no other thickness was tried."], "structure": {"cell": {"a": 3.184, "c": 9.988}, "sites": [["Mg", "4e", 0, 0, 0.3563], ["Rh", "2a", 0, 0, 0]], "relaxed_in": "r²SCAN", "starting_structure": "a calculated one from the Materials Project", "slab": {"atoms": 9, "thickness_A": 15.0, "surface_cell": {"a": 3.18, "b": 3.18, "gamma": 90.0}}}, "values": {"surface_energy_J_per_m2": 0.56, "work_function_eV": 3.16, "tensile_surface_stress_averaged_over_directions_N_per_m": 1.3, "outer_atoms_move_out_from_slab_middle_A": {"Mg": 0.01}}, "ground_state": {"method": "r²SCAN", "program": "dft", "energy_above_hull_meV_per_atom": 0, "magnetic_order": "none"}, "run_times": {"this_property": ["The learned potential PET-OMat, first guess at the structure, which DFT may not use (3 atoms): 7 s on 4 vCPUs (Intel Xeon).", "The learned potential PET-OMat, screening and relaxations of candidate slabs, 3 runs (at most 112 atoms): from 37 s (1 face) to 52 s (12 faces) on 16 vCPUs (Intel Xeon), summing to 2.2 min.", "r²SCAN relaxation in a fixed cell (9 atoms, 144 k-points, cell with vacuum, 5 steps): 20 s on 4 vCPUs (AMD EPYC).", "r²SCAN relaxation in a fixed cell, 3 runs (cell with vacuum, 4 steps): from 18 s (15 atoms, 84 k-points) to 62 s (30 atoms, 48 k-points) on 16 vCPUs (AMD EPYC), summing to 1.8 min.", "r²SCAN single point, 5 runs: from 20 s (9 atoms, 289 k-points, cell with vacuum) to 36 s (6 atoms, 2,244 k-points) on 4 vCPUs (AMD EPYC), summing to 2.5 min.", "r²SCAN single point, 3 runs (cell with vacuum): from 28 s (15 atoms, 170 k-points) to 60 s (30 atoms, 102 k-points) on 16 vCPUs (AMD EPYC), summing to 2.1 min.", "Together these used 1.8 vCPU-hours.", "These runs were for 4 cuts of its faces together."]}}